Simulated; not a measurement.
{"formula": "Ba4Bi2O9", "space_group": "P-1", "property": "Seebeck coefficient against doping and temperature", "of": {"carriers": "holes"}, "method": {"name": "Boltzmann equation at a constant relaxation time, on HSE06's bands with spin–orbit coupling, as our own script fitted them to its levels and r²SCAN's", "program": "The DFT code and BoltzTraP2 26.3.1", "known_error": "In our only tests with gaps over 1 eV in r²SCAN, on three oxides and TiCoSb, whose gaps reach 2.2 eV, it fell short of all 14 measured coefficients, typically by a third."}, "notes": ["BoltzTraP2 interpolated the bands from 114 k-points that symmetry leaves distinct, and misses further points near the edges by about 6 meV.", "Each mass is that of one parabolic band with as many holes and the same conductivity or Seebeck coefficient.", "The values without an axis are for grains of all orientations side by side. In so low a symmetry the axes are the conductivity's principal ones, which are found anew at each doping and temperature.", "While one sign of carrier conducts, the coefficient depends on how the relaxation time changes with energy, and not on its length. The second set of values has scattering in proportion to the density of states, which in doped crystals missed measurements by more, nearly always falling short, and sometimes had the wrong sign.", "Doping only moves the Fermi level in the static crystal's bands, which is crude at 10²¹ per cm³. Phonon drag and polarons are left out, and whether the crystal can be so doped or so heated isn't calculated.", "The remaining notes are on the crystal's structure and ground state.", "The gap in r²SCAN is typically 20 to 30% too narrow, by our tests."], "caution": "Some of these results are doubtful; see the notes after them.", "structure": {"cell": {"a": 6.242, "b": 8.797, "c": 11.012, "alpha": 113.94, "beta": 105.86, "gamma": 90.93}, "sites": [["Ba", "2i", 0.151, 0.3879, 0.3097], ["Ba", "2i", 0.1507, 0.9104, 0.3111], ["Ba", "2i", 0.3263, 0.3265, 0.6594], ["Ba", "2i", 0.4948, 0.7435, 0.9952], ["Bi", "1a", 0, 0, 0], ["Bi", "1c", 0, 0.5, 0], ["Bi", "2i", 0.3484, 0.8445, 0.6771], ["O", "2i", 0.0547, 0.7604, 1.0048], ["O", "2i", 0.0675, 0.8115, 0.5141], ["O", "2i", 0.1261, 0.9347, 0.8263], ["O", "2i", 0.2238, 0.425, 0.8883], ["O", "2i", 0.2553, 0.5732, 0.1871], ["O", "2i", 0.2858, 0.6229, 0.687], ["O", "2i", 0.3267, 0.112, 0.1364], ["O", "2i", 0.4318, 0.2324, 0.4375], ["O", "2i", 0.4349, 0.0906, 0.7291]], "relaxed_in": "r²SCAN", "starting_structure": "a guess, made by putting other elements into another crystal's structure, and relaxing or resizing it with learned potentials"}, "values": {"net_doping_per_cm3": [1e+18, 1e+19, 1e+20, 1e+21], "seebeck_coefficient_microvolt_per_K": {"300 K": [729, 531, 332, 134], "600 K": [799, 601, 403, 208], "900 K": [837, 638, 440, 244]}, "seebeck_coefficient_with_scattering_by_density_of_states_microvolt_per_K": {"300 K": [721, 523, 325, 137], "600 K": [803, 604, 406, 214], "900 K": [837, 639, 440, 243]}, "seebeck_coefficient_by_axis_microvolt_per_K": {"best conducting": {"300 K": [720, 521, 322, 115], "600 K": [770, 572, 374, 176], "900 K": [851, 652, 454, 254]}, "second": {"300 K": [741, 543, 345, 160], "600 K": [825, 627, 429, 233], "900 K": [809, 611, 412, 216]}, "third": {"300 K": [742, 544, 346, 148], "600 K": [824, 626, 428, 237], "900 K": [873, 675, 477, 282]}}, "conductivity_over_relaxation_time_1e18_per_ohm_m_s": {"300 K": [0.002, 0.02, 0.2, 1.6], "600 K": [0.0014, 0.014, 0.14, 1.2], "900 K": [0.0011, 0.011, 0.11, 1.1]}, "conductivity_over_relaxation_time_by_axis_1e18_per_ohm_m_s": {"best conducting": {"300 K": [0.0034, 0.034, 0.33, 2.6], "600 K": [0.002, 0.02, 0.19, 1.7], "900 K": [0.0015, 0.015, 0.15, 1.4]}, "second": {"300 K": [0.002, 0.019, 0.19, 1.6], "600 K": [0.0016, 0.016, 0.16, 1.5], "900 K": [0.0014, 0.014, 0.14, 1.3]}, "third": {"300 K": [0.0007, 0.007, 0.068, 0.57], "600 K": [0.00055, 0.0055, 0.054, 0.51], "900 K": [0.00053, 0.0053, 0.053, 0.52]}}, "fermi_level_below_the_valence_band_top_eV": {"300 K": [-0.18, -0.12, -0.06, 0.01], "600 K": [-0.4, -0.28, -0.16, -0.03], "900 K": [-0.63, -0.45, -0.27, -0.08]}, "conductivity_mass_in_electron_masses": {"300 K": [14, 14, 14, 18], "600 K": [21, 21, 21, 23], "900 K": [25, 25, 25, 26]}, "seebeck_mass_in_electron_masses": {"300 K": [6.2, 6.2, 6.1, 5.2], "600 K": [5.3, 5.3, 5.3, 5.2], "900 K": [4.8, 4.8, 4.7, 4.6]}, "highest_power_factor_over_relaxation_time_1e10_W_per_m_K2_s": {"300 K": 3.3, "600 K": 5.4, "900 K": 6.4}, "doping_at_that_power_factor_per_cm3": {"300 K": 5e+20, "600 K": 1e+21, "900 K": 1e+21}, "seebeck_coefficient_at_that_power_factor_microvolt_per_K": {"300 K": 192, "600 K": 208, "900 K": 244}, "gap_of_these_bands_eV": 2.25}, "ground_state": {"method": "r²SCAN", "program": "dft", "energy_above_hull_meV_per_atom": 0, "magnetic_order": "none"}, "notes_on_the_results": {"notes": ["The holes are so heavy that they may hop rather than move in bands, which the calculation assumes.", "The bands are r²SCAN's, corrected by a fit to HSE06's own levels at 49 k-points. Near the edges the fit misses a point that is left out of it by about 16 meV, on average.", "The bands have a gap of 2.25 eV, against a gap of 1.39 eV in r²SCAN with spin–orbit coupling.", "Within 0.3 eV of their top, the valence bands have maxima at the zone-boundary point k = (0.5, −0.5, 0) (one valley), at Γ (one valley, 0.01 eV lower), at a point near k = (0.15, 0.06, 0) (2 valleys, 0.08 eV lower), at the zone-boundary point k = (0, 0, 0.5) (one valley, 0.09 eV lower) and further off at other points. Here k is in the reciprocal axes of the conventional cell. Near the valence band's top the fit misses one of HSE06's own levels by 53 meV, so a valley there may be only the fit's, and the holes' masses and coefficients may be well off. Valleys with a barrier of under 15 meV between them count as one.", "The highest power factor is sought among the dopings of 10¹⁷ to 10²¹ per cm³ that give the coefficient the carriers' own sign, and leave the Fermi level within 0.5 eV of the gap. At 600 and 900 K it is still rising at one of those limits."]}, "run_times": {"this_property": ["r²SCAN+SOC single point with band energies, 5 runs (30 atoms, 20 k-points): from 29 s (bands at 7 k-points) to 1.8 min (bands at 49 k-points) on 16 vCPUs (AMD EPYC), summing to 5.4 min.", "Gaussian-process model of a hybrid's correction to the bands, 4 runs: 1 to 2 s each on 4 vCPUs (Intel Xeon), summing to 6 s.", "HSE06+SOC single point with band energies, 7 runs (30 atoms, 12 k-points, bands at 6 k-points, light settings): 98 s to 2.4 min each on 32 vCPUs (AMD EPYC), summing to 15 min.", "BoltzTraP2, band interpolation and Boltzmann transport (30 atoms, 29 bands, 114 irreducible k-points): 5 s on 4 vCPUs (Intel Xeon).", "BoltzTraP2, band interpolation and search for valleys (30 atoms, 29 bands, 114 irreducible k-points): 2 s on 4 vCPUs (Intel Xeon).", "Together these used 9.6 vCPU-hours."]}}